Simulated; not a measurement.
{"formula": "Sr3La(CN2)2F5", "space_group": "Cm", "property": "a calculation that gave no result", "of": {"calculation": "a search for hops corrected by DFT", "settings": {"ion": "Sr", "by": "interstitial", "directions": 3}}, "method": {"name": "a search for hops corrected by DFT, for the crystal as relaxed in r²SCAN", "program": "UPET 0.3.1, and the DFT code"}, "notes": ["The remaining notes are on the crystal's structure and ground state.", "The gap in r²SCAN is typically 20 to 30% too narrow, by our tests."], "structure": {"cell": {"a": 6.573, "b": 11.541, "c": 6.548, "beta": 119.81}, "sites": [["Sr", "2a", 0, 0, 0], ["Sr", "4b", 0.1735, 0.3418, 0.3314], ["La", "2a", 0.3319, 0, 0.6646], ["C", "4b", 0.1861, 0.2486, 0.8235], ["N", "4b", 0.1132, 0.3363, 0.7015], ["N", "4b", 0.2604, 0.1604, 0.9427], ["F", "2a", 0.4129, 0, 0.3367], ["F", "2a", 0.6592, 0, 0.0682], ["F", "2a", 0.924, 0, 0.5884], ["F", "4b", 0.061, 0.1383, 0.336]], "relaxed_in": "r²SCAN", "starting_structure": "a calculated one from the Materials Project"}, "ground_state": {"method": "r²SCAN", "program": "dft", "energy_above_hull_meV_per_atom": 0, "magnetic_order": "none"}, "notes_on_the_results": {"notes": ["No barrier is given for interstitial Sr in all three directions, since one candidate hop's saddle wasn't reached or wasn't sought, and the learned potential's rough energy halfway along it, 1.18 eV in this supercell, leaves open that this hop gives a lower path, once 0.22 eV is allowed for that energy's error. The search ran in the learned potential PET-MAD, in a supercell of 75 atoms that repeats every 10.4 Å, with the crystal's lattice held. The interstitial is made by adding Sr²⁺, against a uniform background charge. As the potential relaxes it in this supercell, without DFT, the interstitial can rest in several forms. Form A is a pair of Sr atoms 3.03 Å apart that share one Sr1 site. Form B, which is 0.23 eV higher, is a pair of Sr atoms 3.01 Å apart that share one Sr2 site. Form C, which is 0.99 eV higher, is a pair of Sr atoms 2.83 Å apart that share one Sr2 site (1 atom of N has moved 1.1 Å). Form D, which is 0.99 eV higher, is a pair of Sr atoms 2.89 Å apart that share one Sr2 site (1 atom of N has moved 1.0 Å). Form F, which is 1.03 eV higher, is a pair of Sr atoms 2.87 Å apart that share one Sr2 site. Form E is 1.01 eV higher. In r²SCAN, form A is the lowest, and form B is 0.36 eV higher, form D is 1.21 eV higher, form C is 1.30 eV higher and form F is 1.32 eV higher. Energies are counted from the interstitial's lowest form, and the potential's values, in the same supercell, are in brackets. Those values, all of the potential's other figures below and the lengths of the hops come from structures that the potential relaxed and DFT didn't. The interstitial's hops calculated in r²SCAN are one from form A to form B, in which 3 atoms move together, by 2.10, 1.51 and 1.36 Å, with its saddle at 0.94 eV (0.79); one from form A to form B, in which 3 atoms move together, by 2.33, 1.67 and 1.51 Å, at 1.00 eV (0.91); one from form B to form D, in which 2 atoms move together, by 1.98 and 1.00 Å, at 1.28 eV (1.16); one from form B to form F, in which 2 atoms move together, by 1.81 and 1.57 Å, at 1.34 eV (1.08); one from form C to form F, in which 3 atoms move together, by 1.77, 1.62 and 1.14 Å, at 1.34 eV (1.12); one from form D to form C, in which 3 atoms move together, by 1.19, 1.16 and 1.04 Å, at 1.35 eV (1.09); one from form D to form F, in which 2 atoms move together, by 1.16 and 0.84 Å, at 1.36 eV (1.14); one from form D to form F, in which 3 atoms move together, by 1.58, 1.19 and 1.14 Å, at 1.39 eV (1.14); one from form C to form F, in which 2 atoms move together, by 1.69 and 0.98 Å, at 1.39 eV (1.14); one from form B to form C, in which the interstitial only turns in place, 2 atoms moving by 1.52 and 1.39 Å, at 1.45 eV (1.20); one from form B to form D, in which 3 atoms move together, by 2.51, 1.36 and 1.19 Å, at 1.45 eV (1.20). The potential's own energies, on structures that it relaxed and DFT didn't, give 1.14 eV in this supercell. Taken as they stand, DFT's give a path in all three directions at 1.35 eV. That figure is at best an upper limit, and doesn't count as a value. The potential's own figures are also in doubt, since the interstitial's forms shift against each other by 0.35 eV between supercells of 75 and 300 atoms. Within one search, any second potential only recalculates the energies, with no atom moved, and its figures aren't given here."]}, "run_times": {"this_calculation": ["The learned potential PET-MAD, relaxations and nudged elastic bands for an interstitial's hops, then single points of the smaller cell in PET-OMat (76 atoms, at least 23 paths, minima and saddles relaxed again with 301 atoms): 3.5 h on 16 vCPUs (Intel Xeon).", "The learned potential PET-MAD, finite-difference Hessian to precondition DFT's steps, 16 runs (76 atoms): 74 s to 2.2 min each on 4 vCPUs (AMD EPYC), summing to 28 min.", "r²SCAN single point, 43 runs (76 atoms, 1 k-point, charged cell): 17 to 27 s each on 4 vCPUs (AMD EPYC), summing to 16 min.", "Together these used 59 vCPU-hours."]}}